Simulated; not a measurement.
{"formula": "N2O4", "space_group": "P-1", "property": "Seebeck coefficient against doping and temperature", "of": {"carriers": "holes"}, "method": {"name": "Boltzmann equation at a constant relaxation time, on HSE06's bands with spin–orbit coupling, as our own script fitted them to its levels and r²SCAN's", "program": "The DFT code and BoltzTraP2 26.3.1", "known_error": "In our only tests with gaps over 1 eV in r²SCAN, on three oxides and TiCoSb, whose gaps reach 2.2 eV, it fell short of all 14 measured coefficients, typically by a third."}, "notes": ["BoltzTraP2 interpolated the bands from 687 k-points that symmetry leaves distinct, and misses further points near the edges by about 1 meV.", "Each mass is that of one parabolic band with as many holes and the same conductivity or Seebeck coefficient.", "While one sign of carrier conducts, the coefficient depends on how the relaxation time changes with energy, and not on its length. The second set of values has scattering in proportion to the density of states, which in doped crystals missed measurements by more, nearly always falling short, and sometimes had the wrong sign.", "Doping only moves the Fermi level in the static crystal's bands, which is crude at 10²¹ per cm³. Phonon drag and polarons are left out, and whether the crystal can be so doped or so heated isn't calculated.", "The remaining notes are on the crystal's structure and ground state.", "In a crystal of molecules, the gap in r²SCAN+rVV10 was typically 35 to 45% narrower than by G₀W₀ in our tests."], "caution": "Some of these results are doubtful; see the notes after them.", "structure": {"cell": {"a": 3.908, "b": 3.916, "c": 5.077, "alpha": 98.52, "beta": 78.51, "gamma": 82.38}, "sites": [["N", "2i", 0.1129, 0.0257, 0.3324], ["O", "2i", 0.0422, 0.7478, 0.7517], ["O", "2i", 0.3805, 0.8238, 0.2458]], "relaxed_in": "r²SCAN+rVV10", "starting_structure": "a calculated one from the Alexandria database"}, "values": {"net_doping_per_cm3": [1e+18, 1e+19, 1e+20, 1e+21], "seebeck_coefficient_microvolt_per_K": {"300 K": [691, 493, 297, 113], "600 K": [762, 564, 366, 172], "900 K": [800, 602, 404, 208]}, "seebeck_coefficient_with_scattering_by_density_of_states_microvolt_per_K": {"300 K": [657, 459, 265, 98], "600 K": [737, 538, 341, 150], "900 K": [776, 577, 379, 184]}, "seebeck_coefficient_by_axis_microvolt_per_K": {"best conducting": {"300 K": [691, 492, 296, 113], "600 K": [762, 564, 366, 172], "900 K": [801, 602, 404, 208]}, "second": {"300 K": [700, 502, 305, 117], "600 K": [764, 566, 367, 170], "900 K": [796, 598, 399, 201]}, "third": {"300 K": [685, 486, 288, 103], "600 K": [760, 562, 364, 176], "900 K": [813, 614, 417, 225]}}, "conductivity_over_relaxation_time_1e18_per_ohm_m_s": {"300 K": [0.018, 0.18, 1.8, 17], "600 K": [0.017, 0.17, 1.6, 16], "900 K": [0.015, 0.15, 1.5, 14]}, "conductivity_over_relaxation_time_by_axis_1e18_per_ohm_m_s": {"best conducting": {"300 K": [0.049, 0.49, 4.9, 46], "600 K": [0.044, 0.44, 4.4, 42], "900 K": [0.041, 0.41, 4.0, 39]}, "second": {"300 K": [0.0048, 0.048, 0.48, 4.8], "600 K": [0.0046, 0.046, 0.46, 4.4], "900 K": [0.0042, 0.042, 0.41, 4.0]}, "third": {"300 K": [0.00084, 0.0084, 0.083, 0.7], "600 K": [0.00072, 0.0072, 0.071, 0.66], "900 K": [0.00067, 0.0067, 0.067, 0.64]}}, "fermi_level_below_the_valence_band_top_eV": {"300 K": [-0.15, -0.09, -0.03, 0.06], "600 K": [-0.35, -0.23, -0.11, 0.04], "900 K": [-0.56, -0.38, -0.2, 0.0]}, "conductivity_mass_in_electron_masses": {"300 K": [1.5, 1.5, 1.6, 1.7], "600 K": [1.7, 1.7, 1.7, 1.8], "900 K": [1.9, 1.9, 1.9, 1.9]}, "seebeck_mass_in_electron_masses": {"300 K": [4.6, 4.6, 4.6, 4.2], "600 K": [4.0, 4.0, 4.0, 3.8], "900 K": [3.6, 3.6, 3.6, 3.4]}, "highest_power_factor_over_relaxation_time_1e10_W_per_m_K2_s": {"300 K": 24, "600 K": 47, "900 K": 63}, "doping_at_that_power_factor_per_cm3": {"300 K": 5e+20, "600 K": 1e+21, "900 K": 1e+21}, "seebeck_coefficient_at_that_power_factor_microvolt_per_K": {"300 K": 162, "600 K": 172, "900 K": 208}, "gap_of_these_bands_eV": 4.01}, "ground_state": {"method": "r²SCAN+rVV10", "program": "dft", "energy_above_hull_meV_per_atom": 13, "magnetic_order": "none"}, "notes_on_the_results": {"notes": ["The bands are r²SCAN's, corrected by a fit to HSE06's own levels at 86 k-points. Near the edges the fit misses a point that is left out of it by about 1 meV, on average.", "The bands have a gap of 4.01 eV, against a gap of 2.77 eV in r²SCAN with spin–orbit coupling.", "Within 0.3 eV of their top, the valence bands have maxima at the zone-boundary point k = (0, 0, 0.5) (one valley). Here k is in the reciprocal axes of the conventional cell. Valleys with a barrier of under 15 meV between them count as one.", "The values without an axis are for grains of all orientations side by side. In so low a symmetry the axes are the conductivity's principal ones, which are found anew at each doping and temperature. It can conduct under 5% as well along the third as it does at best, so the coefficient there is of little use.", "The highest power factor is sought among the dopings of 10¹⁷ to 10²¹ per cm³ that give the coefficient the carriers' own sign, and leave the Fermi level within 0.5 eV of the gap. At 600 and 900 K it is still rising at one of those limits.", "The remaining notes are on the crystal's structure and ground state.", "The crystal's relaxation moved far from the starting structure.", "The crystal lies 13 meV per atom above another structure of this formula, a measured one (COD 2104473) in space group Im-3."]}, "run_times": {"this_property": ["r²SCAN single point, 2 runs (6 atoms): 3 s (144 k-points) and 7 s (560 k-points) on 4 vCPUs (Intel Xeon).", "r²SCAN single point with band energies, 3 runs (6 atoms, 144 k-points): from 3 s (bands at 38 k-points) to 8 s (bands at 412 k-points) on 4 vCPUs (Intel Xeon), summing to 16 s.", "r²SCAN+SOC single point with band energies, 4 runs (6 atoms, 144 k-points): from 12 s (bands at 38 k-points) to 21 s (bands at 305 k-points) on 16 vCPUs, summing to 65 s.", "Gaussian-process model of a hybrid's correction to the bands, 3 runs: 1 to 2 s each on 4 vCPUs (Intel Xeon), summing to 5 s.", "HSE06+SOC single point with band energies, 2 runs (6 atoms, 75 k-points, light settings): 2.6 min (bands at 20 k-points) and 4.4 min (bands at 28 k-points) on 16 vCPUs (AMD EPYC).", "BoltzTraP2, band interpolation and Boltzmann transport (6 atoms, 3 bands, 687 irreducible k-points): 23 s on 4 vCPUs (Intel Xeon).", "BoltzTraP2, band interpolation and search for valleys (6 atoms, 3 bands, 687 irreducible k-points): 19 s on 4 vCPUs (Intel Xeon).", "Together these used 2.2 vCPU-hours."]}}